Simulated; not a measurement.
{"formula": "Li3AmS3", "space_group": "R-3", "property": "plasma frequency and Fermi velocity", "method": {"name": "r²SCAN", "program": "The DFT code and BoltzTraP2 26.3.1", "known_error": "In our tests on 28 metals, its plasma frequencies missed the measured ones by 13% in the median and were mostly too high, most of all in the magnets Fe and FeSn, at 1.7 and 2.6 times the measured."}, "notes": ["BoltzTraP2 interpolated the bands from 2940 irreducible k-points. The sums over the Fermi surface are at 300 K, without spin–orbit coupling. The plasma frequency is Drude's, unscreened. All electrons are taken to have one mean free path λ, which isn't calculated. Correlations that make electrons heavier are left out.", "In reality an actinide's 5f bands are much changed by spin–orbit coupling and by correlation, which are left out, so these figures are only a rough guide wherever those bands reach the Fermi level.", "These are the figures of the magnetic order that is given, and can change much with that order.", "The remaining notes are on the crystal's structure and ground state.", "Nearly all the compounds of Am from which the hull is built are copies of like elements' compounds, so a missing competing phase is likelier than usual.", "A partly filled 5f shell has several states in r²SCAN, and a calculation can end in one that is up to 0.1 eV per atom above the lowest, with another gap and another ranking of the magnetic orders. In our tests against measurement, r²SCAN bound trivalent americium too weakly, by about 0.8 eV for each Am atom, and tetravalent by 0.4. So it can make americium divalent where it really isn't.", "The ground state's moments on americium are the spins alone, without the orbital moments that spin–orbit coupling brings. In trivalent americium, the usual kind, the orbital moment cancels the spin, so americium may really have no moment.", "r²SCAN puts the filled 5f levels of americium too high and the empty ones too low, which can close a gap, and then makes its magnetic order unreliable.", "r²SCAN can give a metal moments that are too large, or that the real one lacks, and can choose the wrong order."], "caution": "Some of these results are doubtful; see the notes after them.", "structure": {"cell": {"a": 7.009, "c": 19.774}, "sites": [["Li", "18f", 0.0107, 0.3049, 0.1227], ["Am", "6c", 0, 0, 0.3339], ["S", "18f", 0.0048, 0.3677, 0.9144]], "relaxed_in": "r²SCAN", "starting_structure": "a guess, made by putting other elements into another crystal's structure, with its cell estimated from like compounds, by learned potentials and a fit to DFT's volumes"}, "values": {"plasma_frequency_eV": 0.68, "rms_fermi_velocity_1e5_m_per_s": 1.4, "resistivity_times_mean_free_path_1e-16_ohm_m2": 161, "lowest_plasma_frequency_eV": 0.67, "highest_plasma_frequency_eV": 0.71, "resistivity_times_mean_free_path_along_best_axis_1e-16_ohm_m2": 147, "resistivity_times_mean_free_path_along_worst_axis_1e-16_ohm_m2": 199, "spin_polarisation_of_current_percent": 100}, "ground_state": {"method": "r²SCAN", "program": "dft", "energy_above_hull_meV_per_atom": 32, "magnetic_order": "ferromagnetic"}, "notes_on_the_results": {"notes": ["The plasma frequency is 0.67 eV in the ab plane and 0.71 along c, with a root mean square of 0.68.", "The resistivity times λ is 147 × 10⁻¹⁶ Ω m² in the ab plane and 199 along c, with a harmonic mean of 161.", "The mean plasma frequency is 0.68 eV for the majority spin and 0.00 eV for the minority spin, which add in squares. In these sums the two spins have 0.18 and 0.00 states per eV and atom. With one relaxation time, the current's spin polarisation is 100%, in favour of the majority spin.", "In this method it has few carriers, whose number rests on a slight overlap of the bands, so these figures are only rough.", "The remaining notes are on the crystal's structure and ground state.", "Spin–orbit coupling takes the ground state's density of states at the Fermi level from 0.21 to 0.56 per eV per atom. So large a change may come from a sharp peak, and is then unreliable."]}, "run_times": {"this_property": ["r²SCAN single point with band energies, 14 runs (14 atoms, 392 k-points, spin-polarised): from 51 s (bands at 56 k-points) to 3.1 min (bands at 588 k-points) on 16 vCPUs (Intel Xeon), summing to 26 min.", "BoltzTraP2, band interpolation and Boltzmann transport, 5 runs (14 atoms, 6 bands): from 2 s (56 irreducible k-points) to 39 s (2,940 irreducible k-points) on 4 vCPUs (Intel Xeon), summing to 52 s.", "Together these used 6.9 vCPU-hours."]}}